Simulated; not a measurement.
{"formula": "Al2Te4O11", "space_group": "P2_1/c", "property": "refractive index and optical absorption", "method": {"name": "r²SCAN by independent particles, moved to HSE06's gap, without excitons, local fields, phonons or spin–orbit coupling", "program": "dft", "known_error": "In our tests on 54 crystals with direct gaps over 1.2 eV, it missed the refractive index measured below the gap by 3% on average, while Abbe numbers were about a quarter too high, and absorption near the edge was often only half the measured."}, "notes": ["If p, d or f levels of Te form a band edge, spin–orbit coupling mixes them, which can brighten a weak or forbidden transition, though not one that parity forbids, and can shrink the spread between polarisations.", "Coordinates of k are in the reciprocal axes of the conventional cell.", "The remaining notes are on the crystal's structure and ground state.", "The gap in r²SCAN is typically 20 to 30% too narrow, by our tests."], "caution": "The crystal's structure or ground state is in some doubt; see the notes after the results.", "structure": {"cell": {"a": 6.89, "b": 7.521, "c": 9.578, "beta": 100.2}, "sites": [["Al", "4e", 0.182, 0.0026, 0.6136], ["Te", "4e", 0.176, 0.6436, 0.4143], ["Te", "4e", 0.3525, 0.1386, 0.3212], ["O", "2a", 0, 0, 0], ["O", "4e", 0.0347, 0.6298, 0.2309], ["O", "4e", 0.0585, 0.6353, 0.9508], ["O", "4e", 0.2894, 0.1222, 0.7816], ["O", "4e", 0.3302, 0.1462, 0.5126], ["O", "4e", 0.3724, 0.6799, 0.1499]], "relaxed_in": "r²SCAN", "starting_structure": "a calculated one from the Materials Project"}, "values": {"refractive_index_at_long_wavelengths": 1.97, "electronic_permittivity": 3.89, "refractive_index_at_589_nm": 2.03, "refractive_index_at_589_nm_by_polarisation": {"at 27° from a": 1.98, "along b": 2.04, "at 17° from c": 2.06}, "birefringence_at_long_wavelengths": 0.07, "birefringence_at_589_nm": 0.082, "abbe_number": 25, "onset_of_direct_absorption_at_1_per_μm_eV": 4.09, "onset_above_band_gap_eV": 0.08, "onset_of_direct_absorption_at_10_per_μm_eV": 4.2, "direct_absorption_at_589_nm_per_μm": 0, "efficiency_of_an_ideal_solar_cell_0.5_μm_thick_by_direct_absorption_percent": 0.0}, "ground_state": {"method": "r²SCAN", "program": "dft", "energy_above_hull_meV_per_atom": 0, "magnetic_order": "none"}, "notes_on_the_results": {"notes": ["Every transition is moved up by 0.81 eV, which makes the least direct gap 4.09 eV, as in HSE06. The band gap in HSE06 is 4.01 eV, and without phonons nothing is absorbed between the two.", "The transition across r²SCAN's least direct gap, at a point near k = (0.5, 0.37, 0), is weak: its Kane energy 2|p|²/m is 0.25 eV, as a mean over polarisations. The first transition at that point whose mean Kane energy is 1 eV or more lies 1.17 eV higher.", "Some polarisation reaches 1 per μm at 4.09 eV, and at 4.20 eV all of them do, a spread of 0.11 eV. The first polarisation lies perpendicular to the ab plane and the last nearly perpendicular to the bc plane, 85° apart.", "Up to 11 eV, the mean ε₂, smoothed by 0.1 eV, has a peak of 4.6 at 7.2 eV.", "Spin–orbit coupling, which is left out, narrows the band gap by 0.06 eV, but hardly changes the least direct one.", "The onsets share the error of HSE06's gap. In our tests on crystals other than halides to which it gave 4 to 6 eV, HSE06 missed 14 measured band gaps by 0.4 eV on average, nearly always too narrow, and 28 edges of absorption by as much, either way.", "The remaining notes are on the crystal's structure and ground state.", "Learned potentials relaxed some other structures of this formula and put them higher, and DFT didn't calculate them, so one may still be lower."]}, "run_times": {"this_property": ["HSE06 single point with band energies (34 atoms, 12 k-points, bands at 8 k-points): 39 s on 16 vCPUs (AMD EPYC).", "r²SCAN single point with independent-particle optics (34 atoms, 36 k-points, 240 bands, k·p interpolation between the k-points): 41 s on 16 vCPUs (AMD EPYC).", "r²SCAN single point with independent-particle optics (34 atoms, 36 k-points, 1 k-point for the optics, 54 empty bands): 19 s on 16 vCPUs (AMD EPYC).", "Together these used 26 vCPU-minutes."]}}